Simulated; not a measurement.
{"material": "Ba₀.₅Sr₀.₅HfO₃/LaAl₀.₅Y₀.₅O₃ on Ba₀.₅Sr₀.₅HfO₃(001)", "family": "junctions of perovskite oxides", "design": {"substrate": "Ba0.5Sr0.5HfO3", "face": "001", "first": "Ba0.5Sr0.5HfO3", "second": "LaAl0.5Y0.5O3"}, "junction": "Ba₀.₅Sr₀.₅HfO₃/LaAl₀.₅Y₀.₅O₃ on Ba₀.₅Sr₀.₅HfO₃(001)", "structure": "perovskite", "substrate": "Ba₀.₅Sr₀.₅HfO₃", "face": "(001)", "method": {"program": "dft", "version": "0.2.0 for most permittivities and relaxations of superlattices", "settings": "PAW at 520 eV. Each layer is relaxed in r²SCAN as a strained bulk crystal. Its band edges are those of a dielectric-dependent hybrid, which is PBE0 with its share of exact exchange set once to the inverse of the layer's electronic permittivity in r²SCAN. r²SCAN adds the shifts from a finer k-mesh and from spin–orbit coupling. The potentials at the atoms of an r²SCAN superlattice line up the two layers, whose middles are held while the interfaces relax, and the barriers are the mean of its two interfaces'."}, "check_against_measurements": {"summary": "The barrier for holes was compared with five measured junctions (Schafranek et al., 2011; Treske et al., 2015; Baniecki et al., 2017; Kim et al., 2019; Hoffmann et al., 2026), which are too few for a verdict. Two of the five are photoemission values that their authors think 0.3 and 0.4 eV too small, and two more junctions were left out since laboratories disagree. Its mean error was 0.58 eV in a value, more than the measured values' mean size of 0.34 eV, and 0.43 eV in a change between two junctions, which beats predicting no change (0.73 eV) only through one of the five. Two barriers calculated as 1.1 eV were measured as 0.16 and 0.30 eV, and one calculated as −0.54 eV as 0.15 eV. HSE06, which hadn't been chosen beforehand, did better on the same five, with 0.37 eV in a value and 0.16 eV in a change. The barrier for electrons did worse than predicting no change, with a mean error of 1.2 eV on six junctions, whose values were derived from valence offsets and gaps, or from tunnelling fits that their authors call underestimates (Kim et al., 2017 and 2019; Cho et al., 2021). Alloys and the gaps are unchecked.", "properties": {"barrier for holes": {"bar": "missed, with too few cases, an error in a change of 0.43 eV, against a bar of 0.35 and 0.73 for predicting no change, and an error in a value of 0.58 eV, against a bar of 0.17", "least_change_taken_as_resolved": "0.75 eV"}}, "failed": {"barrier for electrons": "an error in a change of 0.83 eV, against a bar of 0.13 and 0.27 for predicting no change"}}, "warnings": "An alloy is one small ordered cell, the interfaces are undoped, and the atoms don't vibrate. Whether a layer could be grown, or would relax its strain, separate or take another structure, is untested. Each bulk layer keeps a centre of inversion, so a ferroelectric is calculated unpolarised. The superlattice's free planes can polarise. In five junctions with a titanate, barring their moves in the plane changed the r²SCAN line-up by up to 0.05 eV. Relaxed in the DFT code's r²SCAN, eleven alloys' lattice constants lay from 0.1% below to 0.8% above the interpolated ones, so an alloy's strains can be out by that much. Two B cations in equal amounts are in rock-salt order, whose gap may be far from a random alloy's. The layers share an AO plane at one interface and a BO₂ plane at the other, and the barriers are the mean of the two. Those planes leave no charge even where the cations' valences differ, so any electron gas is left out.", "definitions": "The barrier for electrons is the second layer's conduction edge less the first's, and that for holes is the first's valence edge less the second's. Of the four methods, the last is the result, and the only one that the check against measurements speaks of. The substrate only sets the lattice in the plane. Strain is positive under tension, against a lattice that in an alloy is interpolated linearly between calculated ones.", "barriers_from_the_first_layer_into_the_second_eV": {"r²SCAN": {"electrons": 0.765, "holes": -0.459}, "HSE06": {"electrons": 0.937, "holes": -0.433}, "dielectric-dependent hybrid": {"electrons": 0.914, "holes": -0.479}, "that hybrid with spin–orbit coupling": {"electrons": 0.98, "holes": -0.486}}, "calculated_alignment": "staggered (type II)", "layers": [{"material": "Ba₀.₅Sr₀.₅HfO₃", "is_an_ordered_model_of_an_alloy": true, "strains_along_the_cell_vectors_in_the_plane_percent": [0.0, 0.0], "principal_strains_in_the_plane_percent": [0.0, 0.0], "strain_along_the_growth_percent": 0.06, "mean_bonds_A": {"Hf–O": 2.083}, "mean_B_O_B_angles_degrees": {"in the plane": 167.6, "across the plane": 164.3}, "electronic_permittivity_r2scan": 4.21, "share_of_exact_exchange": 0.237, "orbitals_of_the_edges_r2scan": {"valence": {"O 2p": 0.997}, "conduction": {"O 2p": 0.016, "Hf 5d": 0.984}}, "gap_eV": {"r²SCAN": 4.418, "HSE06": 5.423, "dielectric-dependent hybrid": 6.058, "that hybrid with spin–orbit coupling": 6.0}, "structure_before_relaxing_A": {"symbols": ["O", "O", "O", "O", "O", "O", "O", "O", "O", "O", "O", "O", "Hf", "Hf", "Hf", "Hf", "Ba", "Sr", "Ba", "Sr"], "cell": [[5.844, 0.0, 0.0], [0.0, 5.844, 0.0], [0.0, 0.0, 8.264]], "positions": [[1.3149, 1.6071, -0.206617], [4.2369, 1.3149, 0.206617], [1.6071, 4.5291, -0.206617], [4.5291, 4.2369, 0.206617], [0.292177, 0.0, 2.066], [2.629823, 2.922, 2.066], [1.3149, 1.6071, 4.338617], [4.2369, 1.3149, 3.925383], [1.6071, 4.5291, 4.338617], [4.5291, 4.2369, 3.925383], [-0.292177, 0.0, 6.198], [3.214177, 2.922, 6.198], [0.0, 0.0, 0.0], [2.922, 2.922, 0.0], [0.0, 0.0, 4.132], [2.922, 2.922, 4.132], [2.922, 0.0, 2.066], [0.0, 2.922, 2.066], [2.922, 0.0, 6.198], [0.0, 2.922, 6.198]]}, "structure_after_relaxing_A": {"symbols": ["O", "O", "O", "O", "O", "O", "O", "O", "O", "O", "O", "O", "Hf", "Hf", "Hf", "Hf", "Ba", "Sr", "Ba", "Sr"], "cell": [[5.844, 0.0, 0.0], [0.0, 5.844, 0.0], [0.0, 0.0, 8.269036]], "positions": [[1.339058, 1.582951, 7.994732], [4.294497, 1.372496, 0.001668], [1.549503, 4.471504, 8.267368], [4.504942, 4.261049, 0.274304], [0.161336, 0.234651, 2.067259], [2.685296, 2.762743, 2.067259], [1.339058, 1.582951, 4.408822], [4.294497, 1.372496, 4.13285], [1.549503, 4.471504, 4.136186], [4.504942, 4.261049, 3.860214], [5.682664, -0.234651, 6.201777], [3.158704, 3.081257, 6.201777], [-0.0, -0.0, 0.0], [2.922, 2.922, 0.0], [-0.0, -0.0, 4.134518], [2.922, 2.922, 4.134518], [2.949366, -0.027577, 2.067259], [0.038569, 2.882416, 2.067259], [2.894634, 0.027577, 6.201777], [-0.038569, 2.961584, 6.201777]]}}, {"material": "LaAl₀.₅Y₀.₅O₃", "is_an_ordered_model_of_an_alloy": true, "strains_along_the_cell_vectors_in_the_plane_percent": [2.85, 2.85], "principal_strains_in_the_plane_percent": [2.85, 2.85], "strain_along_the_growth_percent": -1.69, "mean_bonds_A": {"Al–O": 1.967, "Y–O": 2.251}, "mean_B_O_B_angles_degrees": {"in the plane": 151.2, "across the plane": 146.7}, "electronic_permittivity_r2scan": 4.34, "share_of_exact_exchange": 0.23, "orbitals_of_the_edges_r2scan": {"valence": {"O 2p": 0.948, "La 5p": 0.022, "La 5d": 0.017, "La 4f": 0.009}, "conduction": {"O 2s": 0.019, "O 2p": 0.04, "Al 3p": 0.011, "Y 4d": 0.216, "La 5d": 0.309, "La 4f": 0.403}}, "gap_eV": {"r²SCAN": 4.724, "HSE06": 5.927, "dielectric-dependent hybrid": 6.492, "that hybrid with spin–orbit coupling": 6.495}, "structure_before_relaxing_A": {"symbols": ["O", "O", "O", "O", "O", "O", "O", "O", "O", "O", "O", "O", "Al", "Y", "Y", "Al", "La", "La", "La", "La"], "cell": [[5.844, 0.0, 0.0], [0.0, 5.844, 0.0], [0.0, 0.0, 7.900608]], "positions": [[1.3149, 1.6071, -0.197529], [4.2369, 1.3149, 0.197529], [1.6071, 4.5291, -0.197529], [4.5291, 4.2369, 0.197529], [0.29218, 0.0, 1.975152], [2.62982, 2.922, 1.975152], [1.3149, 1.6071, 4.147833], [4.2369, 1.3149, 3.752775], [1.6071, 4.5291, 4.147833], [4.5291, 4.2369, 3.752775], [-0.29218, 0.0, 5.925456], [3.21418, 2.922, 5.925456], [0.0, 0.0, 0.0], [2.922, 2.922, 0.0], [0.0, 0.0, 3.950304], [2.922, 2.922, 3.950304], [2.922, 0.0, 1.975152], [0.0, 2.922, 1.975152], [2.922, 0.0, 5.925456], [0.0, 2.922, 5.925456]]}, "structure_after_relaxing_A": {"symbols": ["O", "O", "O", "O", "O", "O", "O", "O", "O", "O", "O", "O", "Al", "Y", "Y", "Al", "La", "La", "La", "La"], "cell": [[5.844, 0.0, 0.0], [0.0, 5.844, 0.0], [-0.004028, 0.0, 7.899314]], "positions": [[1.101576, 1.633031, 7.493009], [4.254158, 1.123136, 0.38361], [1.585814, 4.720864, 7.515704], [4.738396, 4.210969, 0.406305], [0.559132, 0.176191, 1.812302], [2.360854, 3.098191, 2.137355], [1.330144, 1.798864, 4.333268], [4.02559, 1.288969, 3.543352], [1.814382, 4.555031, 4.355962], [4.509828, 4.045136, 3.566047], [5.28084, -0.176191, 6.087013], [3.479118, 2.745809, 5.761959], [0.0, 0.0, 0.0], [2.922, 2.922, 0.0], [-0.002014, 0.0, 3.949657], [2.919986, 2.922, 3.949657], [2.965084, -0.236145, 1.98633], [-0.045098, 2.685855, 1.963327], [2.874888, 0.236145, 5.912984], [0.04107, 3.158145, 5.935987]]}}], "superlattice": {"thicknesses_A": {"Ba₀.₅Sr₀.₅HfO₃": 22.7, "LaAl₀.₅Y₀.₅O₃": 25.7}, "atoms_held": [1, 3, 6, 8, 11, 14, 17, 20, 23, 26, 29, 31, 34, 36, 39, 42, 45, 48, 51, 53, 56, 59, 63, 66, 70, 73, 76, 79, 82, 85, 89, 92, 95, 98, 102, 105, 108, 111, 115, 118], "structure_before_relaxing_A": {"symbols": ["O", "O", "O", "O", "O", "O", "O", "O", "O", "O", "O", "O", "O", "O", "O", "O", "O", "O", "O", "O", "O", "O", "O", "O", "O", "O", "O", "O", "O", "O", "O", "O", "O", "Hf", "Hf", "Hf", "Hf", "Hf", "Hf", "Hf", "Hf", "Hf", "Hf", "Hf", "Ba", "Ba", "Ba", "Sr", "Sr", "Sr", "Ba", "Ba", "Sr", "Sr", "Sr", "O", "O", "O", "O", "O", "O", "O", "O", "O", "O", "O", "O", "O", "O", "O", "O", "O", "O", "O", "O", "O", "O", "O", "O", "O", "O", "O", "O", "O", "O", "O", "O", "O", "O", "O", "O", "O", "O", "O", "Al", "Al", "Al", "Y", "Y", "Y", "Y", "Y", "Y", "Y", "Al", "Al", "Al", "La", "La", "La", "La", "La", "La", "La", "La", "La", "La", "La", "La", "La"], "cell": [[5.844, 0.0, 0.0], [0.0, 5.844, 0.0], [-0.013091, 0.0, 48.41262]], "positions": [[1.325967, 1.582951, 48.138316], [1.339058, 1.582951, 7.994732], [1.339058, 1.582951, 16.263768], [4.294497, 1.372496, 8.270704], [4.294497, 1.372496, 16.53974], [1.536412, 4.471504, 48.410952], [1.549503, 4.471504, 8.267368], [1.549503, 4.471504, 16.536404], [4.504942, 4.261049, 8.54334], [4.504942, 4.261049, 16.812376], [0.161336, 0.234651, 2.067259], [0.161336, 0.234651, 10.336295], [0.161336, 0.234651, 18.605331], [2.685296, 2.762743, 2.067259], [2.685296, 2.762743, 10.336295], [2.685296, 2.762743, 18.605331], [1.339058, 1.582951, 4.408822], [1.339058, 1.582951, 12.677858], [1.339058, 1.582951, 20.946894], [4.294497, 1.372496, 4.13285], [4.294497, 1.372496, 12.401886], [4.294497, 1.372496, 20.670922], [1.549503, 4.471504, 4.136186], [1.549503, 4.471504, 12.405222], [1.549503, 4.471504, 20.674258], [4.504942, 4.261049, 3.860214], [4.504942, 4.261049, 12.12925], [4.504942, 4.261049, 20.398286], [5.682664, 5.609349, 6.201777], [5.682664, 5.609349, 14.470813], [3.158704, 3.081257, 6.201777], [3.158704, 3.081257, 14.470813], [3.158704, 3.081257, 22.739849], [0.0, 0.0, -0.0], [0.0, 0.0, 8.269036], [0.0, 0.0, 16.538072], [2.922, 2.922, 8.269036], [2.922, 2.922, 16.538072], [0.0, 0.0, 4.134518], [0.0, 0.0, 12.403554], [0.0, 0.0, 20.67259], [2.922, 2.922, 4.134518], [2.922, 2.922, 12.403554], [2.922, 2.922, 20.67259], [2.949366, 5.816423, 2.067259], [2.949366, 5.816423, 10.336295], [2.949366, 5.816423, 18.605331], [0.038569, 2.882416, 2.067259], [0.038569, 2.882416, 10.336295], [0.038569, 2.882416, 18.605331], [2.894634, 0.027577, 6.201777], [2.894634, 0.027577, 14.470813], [5.805431, 2.961584, 6.201777], [5.805431, 2.961584, 14.470813], [5.805431, 2.961584, 22.739849], [1.104597, 1.633031, 24.308372], [1.100569, 1.633031, 32.207686], [1.096541, 1.633031, 40.107], [4.253151, 1.123136, 25.098287], [4.249123, 1.123136, 32.997601], [4.245095, 1.123136, 40.896915], [4.254158, 1.123136, 0.38361], [1.588835, 4.720864, 24.331067], [1.584807, 4.720864, 32.230381], [1.580779, 4.720864, 40.129695], [4.737389, 4.210969, 25.120982], [4.733361, 4.210969, 33.020296], [4.729333, 4.210969, 40.91961], [4.738396, 4.210969, 0.406305], [0.558125, 0.176191, 26.526979], [0.554097, 0.176191, 34.426293], [0.550069, 0.176191, 42.325607], [2.359847, 3.098191, 26.852032], [2.355819, 3.098191, 34.751346], [2.351791, 3.098191, 42.65066], [1.329137, 1.798864, 29.047945], [1.325109, 1.798864, 36.947259], [1.321081, 1.798864, 44.846573], [4.024583, 1.288969, 28.258029], [4.020555, 1.288969, 36.157343], [4.016527, 1.288969, 44.056657], [1.813375, 4.555031, 29.070639], [1.809347, 4.555031, 36.969953], [1.805319, 4.555031, 44.869267], [4.508821, 4.045136, 28.280724], [4.504793, 4.045136, 36.180038], [4.500765, 4.045136, 44.079352], [5.283861, 5.667809, 22.902376], [5.279833, 5.667809, 30.80169], [5.275805, 5.667809, 38.701004], [5.271777, 5.667809, 46.600318], [3.478111, 2.745809, 30.476636], [3.474083, 2.745809, 38.37595], [3.470055, 2.745809, 46.275264], [-0.001007, 0.0, 24.714677], [-0.005035, 0.0, 32.613991], [-0.009063, 0.0, 40.513305], [2.920993, 2.922, 24.714677], [2.916965, 2.922, 32.613991], [2.912937, 2.922, 40.513305], [2.922, 2.922, -0.0], [-0.003021, 0.0, 28.664334], [-0.007049, 0.0, 36.563648], [-0.011077, 0.0, 44.462962], [2.918979, 2.922, 28.664334], [2.914951, 2.922, 36.563648], [2.910923, 2.922, 44.462962], [2.964077, 5.607855, 26.701007], [2.960049, 5.607855, 34.600321], [2.956021, 5.607855, 42.499635], [5.797895, 2.685855, 26.678004], [5.793867, 2.685855, 34.577318], [5.789839, 2.685855, 42.476632], [2.877909, 0.236145, 22.728347], [2.873881, 0.236145, 30.627661], [2.869853, 0.236145, 38.526975], [2.865825, 0.236145, 46.426289], [0.040063, 3.158145, 30.650664], [0.036035, 3.158145, 38.549978], [0.032007, 3.158145, 46.449292]]}, "structure_after_relaxing_A": {"symbols": ["O", "O", "O", "O", "O", "O", "O", "O", "O", "O", "O", "O", "O", "O", "O", "O", "O", "O", "O", "O", "O", "O", "O", "O", "O", "O", "O", "O", "O", "O", "O", "O", "O", "Hf", "Hf", "Hf", "Hf", "Hf", "Hf", "Hf", "Hf", "Hf", "Hf", "Hf", "Ba", "Ba", "Ba", "Sr", "Sr", "Sr", "Ba", "Ba", "Sr", "Sr", "Sr", "O", "O", "O", "O", "O", "O", "O", "O", "O", "O", "O", "O", "O", "O", "O", "O", "O", "O", "O", "O", "O", "O", "O", "O", "O", "O", "O", "O", "O", "O", "O", "O", "O", "O", "O", "O", "O", "O", "O", "Al", "Al", "Al", "Y", "Y", "Y", "Y", "Y", "Y", "Y", "Al", "Al", "Al", "La", "La", "La", "La", "La", "La", "La", "La", "La", "La", "La", "La", "La"], "cell": [[5.844, 0.0, 0.0], [0.0, 5.844, 0.0], [-0.013091, 0.0, 48.41262]], "positions": [[1.142327, 1.661431, 47.938101], [1.339058, 1.582951, 7.994732], [1.34909, 1.555375, 16.272411], [4.294497, 1.372496, 8.270704], [4.315776, 1.392978, 16.619807], [1.677612, 4.740057, 47.984263], [1.549503, 4.471504, 8.267368], [1.524681, 4.444332, 16.455124], [4.504942, 4.261049, 8.54334], [4.478088, 4.267392, 16.805868], [0.245686, 0.208362, 2.09987], [0.161336, 0.234651, 10.336295], [0.249642, 0.132675, 18.621183], [2.538664, 2.838057, 2.165023], [2.685296, 2.762743, 10.336295], [2.580494, 2.86128, 18.604366], [1.366098, 1.527751, 4.478514], [1.339058, 1.582951, 12.677858], [1.372262, 1.572833, 20.996116], [4.333412, 1.425987, 4.092744], [4.294497, 1.372496, 12.401886], [4.265265, 1.308263, 20.452243], [1.459102, 4.407278, 4.27146], [1.549503, 4.471504, 12.405222], [1.682524, 4.57757, 21.00062], [4.429987, 4.32017, 3.900135], [4.504942, 4.261049, 12.12925], [4.601991, 4.195111, 20.367932], [5.635278, 5.629547, 6.224789], [5.682664, 5.609349, 14.470813], [3.185255, 3.072065, 6.230464], [3.158704, 3.081257, 14.470813], [3.39554, 2.741693, 22.618977], [-0.030817, 0.008728, 0.038205], [0.0, 0.0, 8.269036], [0.000766, -0.025302, 16.552009], [2.922, 2.922, 8.269036], [2.901116, 2.920494, 16.533829], [-0.008427, -0.009145, 4.176653], [0.0, 0.0, 12.403554], [-0.014698, 0.018264, 20.729171], [2.895324, 2.921509, 4.171642], [2.922, 2.922, 12.403554], [2.963349, 2.944561, 20.6583], [2.931108, 5.812808, 2.133041], [2.949366, 5.816423, 10.336295], [2.936159, 5.800862, 18.601549], [0.016825, 2.842571, 2.263095], [0.038569, 2.882416, 10.336295], [-0.011909, 2.817383, 18.549142], [2.898529, 0.020324, 6.227259], [2.894634, 0.027577, 14.470813], [5.805412, 2.965973, 6.242377], [5.805431, 2.961584, 14.470813], [5.880469, 3.10911, 22.754383], [1.201918, 1.551345, 24.33013], [1.100569, 1.633031, 32.207686], [1.104864, 1.627772, 40.083943], [4.290577, 1.125908, 25.031453], [4.249123, 1.123136, 32.997601], [4.253756, 1.126383, 40.876263], [4.087404, 1.06888, 0.111415], [1.630039, 4.735553, 24.327733], [1.584807, 4.720864, 32.230381], [1.581386, 4.712402, 40.109153], [4.744514, 4.256089, 25.069094], [4.733361, 4.210969, 33.020296], [4.726065, 4.212252, 40.894301], [4.871135, 4.038105, 0.353596], [0.559667, 0.165058, 26.527783], [0.554097, 0.176191, 34.426293], [0.565796, 0.170663, 42.269867], [2.354012, 3.115577, 26.857556], [2.355819, 3.098191, 34.751346], [2.343443, 3.084761, 42.616244], [1.337029, 1.806095, 29.045802], [1.325109, 1.798864, 36.947259], [1.32481, 1.77927, 44.80331], [4.033261, 1.304514, 28.231676], [4.020555, 1.288969, 36.157343], [4.031339, 1.290095, 44.020103], [1.822277, 4.564768, 29.075703], [1.809347, 4.555031, 36.969953], [1.797265, 4.540051, 44.805628], [4.517113, 4.050373, 28.262122], [4.504793, 4.045136, 36.180038], [4.495148, 4.041891, 43.997523], [5.369008, 5.737333, 22.748772], [5.278903, 5.668969, 30.797676], [5.275805, 5.667809, 38.701004], [5.244008, 5.576762, 46.457378], [3.48723, 2.74883, 30.472685], [3.474083, 2.745809, 38.37595], [3.474562, 2.77202, 46.224268], [0.046485, 0.003688, 24.6833], [-0.005035, 0.0, 32.613991], [-0.003043, -0.000741, 40.484788], [2.91812, 2.927367, 24.734447], [2.916965, 2.922, 32.613991], [2.914059, 2.920035, 40.49458], [2.968217, 2.981355, 0.005573], [0.003207, 0.009868, 28.655623], [-0.007049, 0.0, 36.563648], [0.005128, -0.022887, 44.369824], [2.924334, 2.934372, 28.662411], [2.914951, 2.922, 36.563648], [2.911039, 2.943105, 44.418469], [2.971439, 5.630882, 26.679871], [2.960049, 5.607855, 34.600321], [2.968026, 5.605025, 42.459136], [5.80248, 2.703645, 26.648227], [5.793867, 2.685855, 34.577318], [5.792752, 2.682068, 42.435734], [2.88024, 0.222133, 22.795325], [2.875075, 0.238819, 30.626844], [2.869853, 0.236145, 38.526975], [2.87775, 0.306236, 46.348008], [0.044921, 3.164121, 30.644241], [0.036035, 3.158145, 38.549978], [0.026527, 3.133536, 46.382666]]}}, "run_times": ["r²SCAN relaxation of a strained layer in the DFT code, 4 runs (20 atoms): 53 to 240 s each on 16 vCPUs (AMD EPYC, Intel Xeon).", "r²SCAN bands and permittivity of a strained layer in the DFT code, 2 runs (20 atoms): 64 to 123 s each on 16 vCPUs (AMD EPYC).", "r²SCAN, HSE06, dielectric-dependent hybrid and spin–orbit levels of a strained layer in the DFT code, 2 runs (20 atoms): 259 to 273 s each on 16 vCPUs (AMD EPYC).", "r²SCAN relaxation of the superlattice (120 atoms): 286 s on 16 vCPUs (AMD EPYC)."]}